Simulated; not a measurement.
{"material": "R-3m YOF(0001) on monolayer MoS₂", "what": "A dielectric film's permittivity, and the inverse capacitance of its ideal interface, calculated in r²SCAN+rVV10", "check_against_measurements": "The interface capacitance from this method failed its check against measurements, so it is only an ideal, abrupt interface's and shouldn't be taken for a real device's. On six measured capacitors it did worse than guessing, being about 60 m²/F too low for two of amorphous Al₂O₃, for which sapphire stood in, and from 7 too low to 9 too high for the others. The permittivities were far better than guessing, but also missed the bars that were set beforehand: the static one through a few crystals with soft modes, and the electronic one narrowly.", "cell": {"method": "Both lattices are from r²SCAN+rVV10 in VASP, and the channel is strained to fit the film. This is the pair's smallest fit, whose faces needn't be those that would grow. The learned potential PET-MAD, with D3's dispersion, relaxed 32 placings and chose the endings and how the two lie, on a thicker channel that was then cut to one layer. r²SCAN+rVV10 in our DFT code then relaxed the stack to 0.01 eV/Å, within any symmetry that it nearly had, and with the channel's furthest plane of atoms held where that potential left it. The DFT runs have no spin. It wasn't searched for unstable modes, and nothing tests whether the two would react.", "film": {"bulk_lattice_lengths_A": [3.786, 3.786, 18.832], "atoms": 216, "thickness_between_outer_atoms_A": 23.7, "plane_at_the_interface_before_relaxing": "9 F"}, "channel": {"bulk_lattice_lengths_A": [3.175, 3.175, 12.402], "atoms": 39, "thickness_between_outer_atoms_A": 3.2, "plane_at_the_interface_before_relaxing": "13 S", "strain_in_the_plane": "−0.8% and −0.8%"}, "shortest_distance_across": "2.90 Å, from the channel's S to the film's F"}, "warnings": ["The film meets the channel with a bare cut of its crystal, whose atoms lack neighbours. A real, passivated face may lie further off, and each Å of vacuum adds 11.3 m²/F."], "definitions": "The permittivity is along the film's normal. For a film of thickness t, 1/C per area is t/(ε ε₀) plus this one interface's inverse capacitance, and a capacitor's other interface adds its own. t counts from where the film would begin if all its atoms had the density of its middle, and each Å by which that plane is moved into the film adds 11.29/ε m²/F. A negative value only means that the film acts thinner than t. The added oxide thickness is the same quantity in Å of SiO₂. The channel's quantum capacitance is left out, and is a further term in series, which can be far larger. Here t counts from 2.10 Å above the channel's highest atom. Our DFT code's own output counts t from the input's dielectric_boundary, midway between the two sides, so it prints another value.", "with_relaxed_ions": {"method": "r²SCAN+rVV10, on 3×3 k-points with 0.026 eV of Fermi–Dirac smearing. A charged sheet over the film draws in 3×10¹² electrons per cm², and the values come from a straight line through the potential's change in the film. The ions relax in its field, at 0 K, with the film free along its normal and in shear but clamped in its plane. Constant forces cancel those that the first relaxation left.", "program": "Our DFT code (PAW, 500 eV)", "known_error": "The permittivity was a median of 4% from measurements at room temperature, on 39 crystals, but four of the five measured above 30 came out 18 to 110% too high. The inverse capacitance failed its check, and in trials on about 40 stacks a thicker film, a tighter relaxation or an electrode's finer k-mesh moved it by up to 0.8 m²/F, but for one that then fell into another structure.", "warnings": ["Some of these results are doubtful; see the notes after them."], "errors_from_the_lines_bend_and_any_leak_alone": {"permittivity": 0.8, "inverse_capacitance_m2_per_F": 1.0}, "static_permittivity": 11.3, "inverse_interface_capacitance_m2_per_F": 10.6, "added_oxide_thickness_A": 3.7, "notes_on_the_results": {"warnings": ["The gate stack's results may be inaccurate because the permittivity varies by 7.4% near the middle of the film. Use a thicker film of one material."]}}, "with_frozen_ions": {"method": "r²SCAN+rVV10, on 3×3 k-points with 0.026 eV of Fermi–Dirac smearing. A charged sheet over the film draws in 3×10¹² electrons per cm², and the values come from a straight line through the potential's change in the film. The ions are frozen.", "program": "Our DFT code (PAW, 500 eV)", "known_error": "The permittivity was 5% too high on average, against 36 measured crystals. This inverse capacitance wasn't compared with measurements. A k-mesh twice as fine moved it by up to 0.3 m²/F on ten electrodes. VASP repeated it within 0.5 on five of the six stacks that had a value in both codes.", "warnings": ["Some of these results are doubtful; see the notes after them."], "why_null": "The inverse capacitance's own estimated error is 1.7 m²/F.", "errors_from_the_lines_bend_and_any_leak_alone": {"permittivity": 0.1, "inverse_capacitance_m2_per_F": 2.0}, "electronic_permittivity": 3.11, "inverse_interface_capacitance_m2_per_F": null, "added_oxide_thickness_A": null, "notes_on_the_results": {"warnings": ["The gate stack's results may be inaccurate because the permittivity varies by 3.5% near the middle of the film. Use a thicker film of one material."]}}, "bulk_crystal": {"method": "The dielectric response of the film's bulk crystal in r²SCAN+rVV10, along the film's normal, at 0 K and in a fixed cell", "program": "our DFT code", "known_error": "Against measurements, the electronic value was 5% too high on average (41 crystals). The static one was a median of 5% off (43), but up to 60% too high where a mode is soft, and over three times too high in rutile.", "pressure_at_this_lattice_GPa": 0.0, "static_permittivity": 11.3, "electronic_permittivity": 3.11}, "structure": {"about": "As relaxed above. The first 216 atoms are the film's.", "cell_in_the_plane_A": [[11.358, 0.0], [-5.679, 9.836]], "symbols": "F Y O O Y F F Y O O Y F F Y O O Y F F Y O O Y F F Y O O Y F F Y O O Y F F Y O O Y F F Y O O Y F F Y O O Y F F Y O O Y F F Y O O Y F F Y O O Y F F Y O O Y F F Y O O Y F F Y O O Y F F Y O O Y F F Y O O Y F F Y O O Y F F Y O O Y F F Y O O Y F F Y O O Y F F Y O O Y F F Y O O Y F F Y O O Y F F Y O O Y F F Y O O Y F F Y O O Y F F Y O O Y F F Y O O Y F F Y O O Y F F Y O O Y F F Y O O Y F F Y O O Y F F Y O O Y F F Y O O Y F F Y O O Y F S Mo S S Mo S S Mo S S Mo S S Mo S S Mo S S Mo S S Mo S S Mo S S Mo S S Mo S S Mo S S Mo S", "positions_A": "-0.01 2.18 35.71; -1.90 3.28 34.65; 1.88 1.09 34.09; 1.88 3.28 32.40; 1.88 1.09 31.84; -0.01 2.18 30.79; 1.88 1.09 29.43; -0.01 2.18 28.38; -0.01 0.00 27.83; -0.01 2.18 26.11; -1.90 3.28 25.56; 1.88 1.09 24.51; 1.88 3.28 23.15; 1.88 1.09 22.11; -0.01 2.18 21.55; 1.88 1.09 19.84; -0.01 2.18 19.28; -0.01 0.00 18.24; -0.01 2.18 16.88; -1.90 3.28 15.83; 1.88 1.09 15.27; 1.88 3.28 13.59; 1.88 1.09 13.02; 0.00 2.17 11.98; -1.90 5.46 35.71; -3.80 6.55 34.65; -0.01 4.37 34.09; -0.01 6.55 32.40; -0.01 4.37 31.84; -1.90 5.46 30.79; -0.01 4.37 29.43; -1.90 5.46 28.38; -1.90 3.28 27.83; -1.90 5.46 26.11; -3.80 6.55 25.56; -0.01 4.37 24.51; -0.01 6.55 23.15; -0.01 4.37 22.11; -1.90 5.46 21.55; -0.01 4.37 19.84; -1.90 5.46 19.28; -1.90 3.28 18.24; -1.91 5.46 16.88; -3.79 6.56 15.83; -0.01 4.37 15.27; -0.01 6.56 13.59; -0.01 4.37 13.02; -1.88 5.47 11.98; -3.80 8.74 35.71; -5.69 9.83 34.65; -1.90 7.65 34.09; 3.77 0.00 32.40; -1.90 7.65 31.84; -3.80 8.74 30.79; -1.90 7.65 29.43; -3.80 8.74 28.38; -3.80 6.55 27.83; -3.80 8.74 26.11; -5.69 9.83 25.56; -1.90 7.65 24.51; -1.90 9.83 23.15; -1.90 7.65 22.11; -3.80 8.74 21.55; -1.90 7.65 19.84; -3.80 8.74 19.28; -3.80 6.56 18.24; -3.80 8.74 16.87; 5.67 9.83 15.83; -1.90 7.65 15.27; 3.77 0.00 13.58; -1.90 7.65 13.02; -3.80 8.74 11.96; 3.77 2.18 35.71; 1.88 3.28 34.65; 5.67 1.09 34.09; 5.67 3.28 32.40; 5.67 1.09 31.84; 3.77 2.18 30.79; 5.67 1.09 29.43; 3.77 2.18 28.38; 3.77 0.00 27.83; 3.77 2.18 26.11; 1.88 3.28 25.56; 5.67 1.09 24.51; 5.67 3.28 23.15; 5.67 1.09 22.11; 3.77 2.18 21.55; 5.67 1.09 19.84; 3.77 2.18 19.28; 3.77 0.00 18.24; 3.77 2.18 16.88; 1.88 3.28 15.83; 5.67 1.09 15.27; 5.66 3.28 13.58; 5.66 1.09 13.03; 3.76 2.20 11.98; 1.88 5.46 35.71; -0.01 6.55 34.65; 3.77 4.37 34.09; 3.77 6.55 32.40; 3.77 4.37 31.84; 1.88 5.46 30.79; 3.77 4.37 29.43; 1.88 5.46 28.38; 1.88 3.28 27.83; 1.88 5.46 26.11; -0.01 6.55 25.56; 3.77 4.37 24.51; 3.77 6.55 23.15; 3.77 4.37 22.11; 1.88 5.46 21.55; 3.77 4.37 19.84; 1.88 5.46 19.28; 1.88 3.27 18.24; 1.88 5.46 16.88; -0.01 6.56 15.83; 3.77 4.37 15.27; 3.77 6.55 13.59; 3.77 4.37 13.02; 1.88 5.46 11.96; -0.01 8.74 35.71; -1.90 9.83 34.65; 1.88 7.65 34.09; 7.56 0.00 32.40; 1.88 7.65 31.84; -0.01 8.74 30.79; 1.88 7.65 29.43; -0.01 8.74 28.38; -0.01 6.55 27.83; -0.01 8.74 26.11; -1.90 9.83 25.56; 1.88 7.65 24.51; 1.88 9.83 23.15; 1.88 7.65 22.11; -0.01 8.74 21.55; 1.88 7.65 19.84; -0.01 8.74 19.28; -0.01 6.56 18.24; -0.01 8.74 16.88; 3.77 0.00 15.83; 1.88 7.65 15.27; 1.88 9.83 13.58; 1.88 7.64 13.02; -0.03 8.74 11.98; 7.56 2.18 35.71; 5.67 3.28 34.65; 9.45 1.09 34.09; -1.90 3.28 32.40; 9.45 1.09 31.84; 7.56 2.18 30.79; 9.45 1.09 29.43; 7.56 2.18 28.38; 7.56 0.00 27.83; 7.56 2.18 26.11; 5.67 3.28 25.56; 9.45 1.09 24.51; 9.45 3.28 23.15; 9.45 1.09 22.11; 7.56 2.18 21.55; 9.45 1.09 19.84; 7.56 2.18 19.28; 7.56 0.00 18.24; 7.56 2.18 16.87; 5.67 3.28 15.83; 9.45 1.09 15.27; -1.90 3.28 13.58; 9.45 1.08 13.03; 7.56 2.18 12.02; 5.67 5.46 35.71; 3.77 6.55 34.65; 7.56 4.37 34.09; -3.80 6.55 32.40; 7.56 4.37 31.84; 5.67 5.46 30.79; 7.56 4.37 29.43; 5.67 5.46 28.38; 5.67 3.28 27.83; 5.67 5.46 26.11; 3.77 6.55 25.56; 7.56 4.37 24.51; 7.56 6.55 23.15; 7.56 4.37 22.11; 5.67 5.46 21.55; 7.56 4.37 19.84; 5.67 5.46 19.28; 5.67 3.28 18.24; 5.67 5.46 16.88; 3.78 6.55 15.83; 7.56 4.37 15.27; -3.79 6.56 13.58; 7.56 4.37 13.03; 5.68 5.48 11.98; 3.77 8.74 35.71; 1.88 9.83 34.65; 5.67 7.65 34.09; -0.01 0.00 32.40; 5.67 7.65 31.84; 3.77 8.74 30.79; 5.67 7.65 29.43; 3.77 8.74 28.38; 3.77 6.55 27.83; 3.77 8.74 26.11; 1.88 9.83 25.56; 5.67 7.65 24.51; 5.67 9.83 23.15; 5.67 7.65 22.11; 3.77 8.74 21.55; 5.67 7.65 19.84; 3.77 8.74 19.28; 3.78 6.55 18.24; 3.78 8.74 16.88; 1.88 9.83 15.83; 5.67 7.64 15.27; 5.67 9.83 13.58; 5.67 7.64 13.02; 3.77 8.72 11.98; 7.56 2.18 6.00; 7.12 3.94 7.57; 7.56 2.18 9.12; 5.36 4.45 6.03; 4.94 6.21 7.61; 5.38 4.43 9.15; 4.49 1.41 6.03; 4.06 3.18 7.60; 4.53 1.42 9.15; 3.19 6.72 6.05; 2.76 8.49 7.60; 3.19 6.73 9.18; 2.31 3.70 6.05; 1.88 5.46 7.62; 2.32 3.69 9.18; 1.45 0.67 6.06; 1.01 2.44 7.61; 1.45 0.68 9.18; 1.01 8.98 6.03; 6.26 0.92 7.57; 1.03 9.00 9.15; 0.14 5.97 6.05; -0.30 7.73 7.61; 0.13 5.96 9.18; -0.73 2.95 6.03; -1.18 4.71 7.60; -0.76 2.95 9.15; 4.08 9.75 6.03; 9.31 1.69 7.57; 4.06 9.78 9.15; -2.05 8.23 6.06; 3.20 0.16 7.62; -2.04 8.23 9.18; -2.93 5.22 6.03; -3.37 6.97 7.62; 8.41 5.19 9.15; 6.25 7.48 6.06; 5.81 9.25 7.62; 6.24 7.48 9.18"}, "run_times": ["structure search with the learned potential PET-MAD and D3 (294 atoms): 604 s on 16 vCPUs (AMD EPYC).", "r²SCAN+rVV10 relaxation of the stack in our DFT code (255 atoms): 282 s on 32 vCPUs (AMD EPYC).", "r²SCAN+rVV10 gating of the stack with frozen ions in our DFT code (255 atoms): 595 s on 32 vCPUs (AMD EPYC).", "r²SCAN+rVV10 gating of the stack with relaxed ions in our DFT code (255 atoms): 1,363 s on 60 vCPUs (Intel Xeon).", "r²SCAN+rVV10 dielectric response of the bulk crystal in our DFT code (6 atoms): 47 s on 16 vCPUs (AMD EPYC)."]}